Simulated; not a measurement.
{"formula": "Si3N4", "space_group": "P31c", "property": "surface energy and band edges", "of": {"face": "(1 1 -2 0)", "terminations": ["half a plane of N, with Si at 0.22 Å beneath it as cut", "half a plane of N, with Si at 0.31 Å beneath it as cut"]}, "method": {"name": "r²SCAN on a slab, with HSE06 for the band edges that are marked so", "program": "dft", "known_error": "In our tests on ten faces, ionisation energies were on average 0.4 eV off in HSE06 and 0.8 in r²SCAN, and up to 1.1 and 1.7 too low (MgO), and seven faces' affinities 0.3 and 0.4 eV off on average, and up to 0.9 and 1.2; the surface energy is untested."}, "notes": ["The band edges are the crystal's own, and leave out the face's states in the gap, which either side may hold.", "The cut leaves half of one plane on each side, and a face that ends in a whole plane can have very different values.", "The cut breaks 10.6 Si–N (1.73 to 1.74 Å) bonds per nm², for the two new faces together.", "The slab's two sides differ, so its energy and stress are their means, and any pair of numbers is in the order of the terminations.", "The slab is bare and stoichiometric. A learned potential (PET-OMat) chose its cut and starting positions, from which r²SCAN relaxed it, with its middle held. A reconstruction may have been missed.", "The remaining notes are on the crystal's structure and ground state.", "The gap in r²SCAN is typically 20 to 30% too narrow, by our tests."], "caution": "Some of these results are doubtful; see the notes after them.", "values": {"mean_surface_energy_J_per_m2": 2.67, "ionisation_energy_eV": [8.22, 6.43], "electron_affinity_eV": [2.88, 1.09], "ionisation_energy_hse06_eV": [8.85, 7.04], "electron_affinity_hse06_eV": [2.72, 0.9], "filled_surface_states_above_valence_top_eV": 1.51, "empty_surface_states_below_conduction_bottom_eV": 2.68, "mean_tensile_surface_stress_averaged_over_directions_N_per_m": 1.2, "outer_atoms_move_out_from_slab_middle_A": [{"N": 0.15}, {"N": -0.11}]}, "measured": ["Measured on Si3N4 (amorphous): electron affinity 2.1 eV.", "Measured on Si3N4 (amorphous): electron affinity 2 eV.", "Measured on Si3N4 (phase not stated): mean surface energy 1.8 J/m² (clean powder surface).", "Measured on Si3N4 (phase not stated): mean surface energy 1.8 J/m² (clean powder)."], "structure": {"cell": {"a": 7.752, "c": 5.619}, "sites": [["Si", "6c", 0.082, 0.5125, 0], ["Si", "6c", 0.0863, 0.8328, 0.2922], ["N", "2a", 0, 0, 0.2928], ["N", "2b", "1/3", "2/3", 0.9445], ["N", "6c", 0.0034, 0.6852, 0.0386], ["N", "6c", 0.0455, 0.3902, 0.2727]], "relaxed_in": "r²SCAN", "starting_structure": "a calculated one from the Materials Project", "slab": {"atoms": 140, "thickness_A": 19.4, "surface_cell": {"a": 5.62, "b": 13.43, "gamma": 90.0}}}, "ground_state": {"method": "r²SCAN", "program": "dft", "energy_above_hull_meV_per_atom": 0, "magnetic_order": "none"}, "notes_on_the_results": {"notes": ["Relaxing forms new Si–N bonds of 1.91 Å in place of severed ones.", "The slab has a gap of at most 1.2 eV, because its faces have states of their own or charge passes between them. Moments or a larger reconstruction could widen the gap and lower the energy.", "Those states suggest that broken Si–N bonds are left dangling, and a face that rebonds can have a far lower energy and other band edges."]}, "run_times": {"this_property": ["The learned potential PET-OMat, first guess at the structure, which DFT may not use (28 atoms): 17 s on 4 vCPUs (AMD EPYC).", "The learned potential PET-OMat, screening and relaxations of candidate slabs, 5 runs: from 1.8 min (at most 128 atoms, 1 face) to 6.4 min (at most 128 atoms, 8 faces) on 16 vCPUs, summing to 20 min.", "r²SCAN single point, 18 runs: from 16 s (84 atoms, 9 k-points, cell with vacuum) to 24 min (140 atoms, 42 k-points, cell with vacuum) on 16 vCPUs, summing to 66 min.", "r²SCAN single point, 6 runs: from 11 s (28 atoms, 135 k-points) to 26 s (28 atoms, 48 k-points) on 4 vCPUs (AMD EPYC), summing to 1.7 min.", "r²SCAN relaxation in a fixed cell, 7 runs (cell with vacuum): from 66 s (56 atoms, 9 k-points, 5 steps) to 15 min (84 atoms, 35 k-points, 6 steps) on 16 vCPUs, summing to 37 min.", "r²SCAN single point with band energies, 3 runs (cell with vacuum): from 86 s (84 atoms, 9 k-points, bands at 8 k-points) to 9.7 min (84 atoms, 70 k-points, bands at 29 k-points) on 16 vCPUs, summing to 17 min.", "r²SCAN single point with band energies, 2 runs (28 atoms, bands at 1 k-point): 7 s (24 k-points) and 9 s (36 k-points) on 4 vCPUs (AMD EPYC).", "HSE06 single point with band energies (28 atoms, 24 k-points, bands at 1 k-point): 43 s on 16 vCPUs (AMD EPYC).", "HSE06 single point, 3 runs (cell with vacuum): from 1.8 min (56 atoms, 4 k-points) to 23 min (84 atoms, 6 k-points) on 16 vCPUs, summing to 33 min.", "Together these used 47 vCPU-hours.", "These runs were for 4 cuts of its faces together."]}}